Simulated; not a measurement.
{"formula": "Cs3K3CoF8", "space_group": "C2/m", "property": "band gap", "method": {"name": "HSE06, without phonons or spin–orbit coupling", "program": "dft", "known_error": "In our tests on 44 magnetic insulators of 3d metals, HSE06 missed the measured gap, mostly an edge of absorption, by 0.7 eV on average, and was usually too wide."}, "notes": ["The least direct gap is taken within one spin.", "Excitations within a partly filled d shell can absorb light far below this gap.", "Coordinates of k are in the reciprocal axes of the conventional cell.", "The remaining notes are on the crystal's structure and ground state.", "r²SCAN+U can choose the wrong magnetic order, or give one to a crystal that really has none.", "With a U, an order of the d orbitals can distort a crystal far more than it really does."], "caution": "The crystal's structure or ground state is in some doubt; see the notes after the results.", "structure": {"cell": {"a": 13.165, "b": 7.63, "c": 7.948, "beta": 123.35}, "sites": [["Cs", "2a", 0, 0, 0], ["Cs", "4e", 0.25, 0.25, 0], ["K", "2d", 0, 0.5, 0.5], ["K", "4f", 0.25, 0.25, 0.5], ["Co", "2c", 0, 0, 0.5], ["F", "4i", 0.1909, 0, 0.6763], ["F", "4i", 0.2621, 0, 0.2869], ["F", "8j", 0.0073, 0.1993, 0.3242]], "relaxed_in": "r²SCAN+U (U = 2.3 eV on Co)", "starting_structure": "a calculated one from the Alexandria database"}, "values": {"band_gap_eV": 3.88, "gap_type": "between opposite spins", "valence_top_at": "zone-boundary point k = (0.5, 0.5, −0.5)", "conduction_bottom_at": "Γ", "least_direct_gap_eV": 3.94, "least_direct_gap_at": "Γ", "sizes_of_the_largest_moments_within_atomic_spheres_μB": {"Co": 2.69}}, "ground_state": {"method": "r²SCAN+U", "program": "dft", "energy_above_hull_meV_per_atom": 57, "band_gap_eV": 3.3, "magnetic_order": "ferromagnetic", "kind_of_order_is_decided_in_this_method": false}, "notes_on_the_results": {"notes": ["The valence top is in the minority spin, and the conduction bottom in the other.", "The remaining notes are on the crystal's structure and ground state.", "The crystal's structure is within 0.1 Å of space group R-3m.", "The crystal's relaxation began in space group R-3m with 15 atoms in the primitive cell, and didn't keep that symmetry.", "The magnetic order is undecided, since the lowest states are too close to rank with confidence. The spins lie 7.6 Å or more apart and hardly couple, so they would be paramagnetic at all but the lowest temperatures."]}, "run_times": {"this_property": ["HSE06 single point with band energies (15 atoms, 16 k-points, bands at 3 k-points, spin-polarised): 1.8 min on 16 vCPUs (Intel Xeon)."]}}